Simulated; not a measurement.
{"film": "amorphous In–Zn oxide (In:Zn = 5:1)", "defect": "an oxygen vacancy", "method": "Plane-wave PAW DFT in VASP 6.6.1, with the potentials In_d, Ga_d_GW, Zn, O and H, at 450 eV, in a periodic amorphous cell of about 72 metal atoms, made self-consistent at the one k-point (¼, ¼, ¼). Each run begins with a rough one in PBEsol, which in a charged cell gives a BRMIX warning, as it starts from neutral atoms. Every run is a single point at a structure that r²SCAN relaxed in our DFT code, in a cell that a learned potential had quenched. A defect's structure is a minimum from a search about one site. It needn't be the lowest there, nor its charge the stable one. The cell has one defect for about 100 O, and a uniform background cancels any charge. Its O are matched to the perfect film's by the least movement, which also names any vacant site, and a distance from the defect is from the nearest of that site and its H. r²SCAN and LAK are meta-GGAs, and HSE06 is a screened hybrid. A quadrupole coupling, as NMR sees it, is C_Q = eQV_zz/h, where V_zz is the largest principal value in size of the electric field gradient at the nucleus, with the atoms at rest and no spin. η is that tensor's asymmetry, from 0 to 1, and near 1 the sign of C_Q means little. Q is 2.85783 for ²H, −25.58 for ¹⁷O, 772 for ¹¹⁵In, 107 for ⁷¹Ga and 122 for ⁶⁷Zn, in mb (Pyykkö, Mol. Phys. 116, 1328, 2018), the last good to 8%. The cores are frozen, so their polarisation is left out. The atoms described are any H, any hydroxyl's O, the nearest metal to any H on metal and, where electrons are trapped, the nearby metal or pair of metals whose spheres gain most s electrons in r²SCAN. Beside an H, those must also match the metals that hold the electrons in our DFT code. If that leaves no O or no metal, the most changed one is added, which is that within 4 Å whose 1s level the defect moves most, up or down. In, Ga and Zn count as bonded to O within 2.65, 2.35 and 2.5 Å, and to H within 2.45, 2.2 and 2.25, and H to O within 1.3.", "film's_making": "The film is modelled by 7 cubic, periodic and stoichiometric cells of 174 atoms, with no surface and no hydrogen of their own. A learned potential cooled each from a melt, at 30 K/ps from 1,900 to 700 K, at no pressure. Most compositions were cooled more slowly, but those like this one then tend to crystallise. 1 more of this film's cells was dropped for beginning to crystallise. r²SCAN relaxed the cells to zero pressure, though a cube keeps a shear stress of about 1 GPa, and aged them: it put a vacancy (neutral, and +2) or a proton at each O, or a hydride beside each metal atom, relaxed, undid that and relaxed again, and kept any form that was over 0.04 eV lower with no O–O or metal–metal bond. A wider search can still find lower ones. A sputtered or ALD film isn't made so, and its structure may differ.", "known_errors": "Against PySCF's r²SCAN with all electrons in 11 small molecules, the gradients at In, Ga and Zn were on average 10 to 12% too small with the usual potentials, and 2 to 4% with semicore ones, which free the next s and p shells. With either they were about 4% too small at O, and 3% too large at H. In four cells of amorphous InGaZnO₄, semicore potentials raised In's by 10%, Ga's by 9% and Zn's by 4%. No value here is corrected for that. In five defects' cells with the usual potentials, a cutoff of 600 eV or four k-points moved an element's in r²SCAN by under 1% on average. No larger cell was tried, and no second code has repeated a film.", "lab_check": "Against seven measured couplings of Zn, Ga and O in crystalline oxides and hydroxides, r²SCAN's median miss was 20%, which misses our bar of 15%, LAK's 20% and HSE06's 18%. r²SCAN's were 20 to 26% too small at three Ga, 43% at the one Zn, and up to 17% too large at three O. With semicore potentials, which we tried afterwards, its median miss was 18%. We found none at In or H, or in a film.", "series": "Quadrupole couplings: oxygen vacancies in amorphous In–Zn oxide (In:Zn = 5:1)", "cell": {"name": "cell 5, site 143", "atoms_with_no_defect": "In60 Zn12 O102", "side_Å": 13.24, "film's_density_g/cm³": 6.63}, "charge": "+2", "metals_about_the_vacant_site_in_the_perfect_film": "In2Zn2", "atoms_within_4_Å_of_the_defect_or_described_below,_by_their_numbers_in_this_cell,_xyz_in_Å": "the vacant site: 0.00 0.00 0.00; Zn 67: 1.94 0.87 0.84; In 38: -1.39 -1.43 1.36; In 40: 1.09 -1.75 -1.30; O 87: -0.39 -2.60 0.01; O 148: 0.34 -0.12 -2.64; O 119: 2.54 -0.37 -0.84; Zn 71: -0.56 1.46 -2.23; O 98: 0.72 2.02 1.79; O 162: -0.23 -0.69 2.83; O 102: -2.37 1.67 -1.46; O 157: 2.64 -0.64 1.93; O 75: -3.17 -0.35 1.02; O 96: -2.29 -1.53 -1.96; O 131: -0.19 3.26 -1.67; O 171: 2.99 2.15 -0.34; In 6: -3.64 -0.14 -1.16; In 3: -0.20 1.26 3.62; Zn 60: -3.12 1.45 1.72; O 123: 2.38 -3.06 -0.17; O 86: 0.07 -2.90 -2.68", "nuclei": [{"nucleus": "¹⁷O of atom 87", "is": "the most changed O within 4 Å", "neighbours_(and_how_many_O_each_metal_has)": "In at 2.05 Å (4 O), In at 2.15 Å (5 O), In at 2.25 Å (5 O), In at 2.38 Å (6 O)", "from_the_defect_Å": 2.63, "in_the_perfect_film": "In at 2.12 Å (5 O), In at 2.18 Å (5 O), In at 2.18 Å (6 O), In at 2.24 Å (6 O)", "moved_from_there_Å": 0.21, "in_the_perfect_film_in_r²SCAN": {"C_Q_MHz": 2.46, "η": 0.72}, "C_Q_MHz": {"r²SCAN": -1.77, "LAK": -1.76, "HSE06": -1.8}, "η": {"r²SCAN": 0.66, "LAK": 0.67, "HSE06": 0.67}}, {"nucleus": "¹¹⁵In of atom 40", "is": "the most changed metal within 4 Å", "neighbours": "O at 2.05, 2.06, 2.15, 2.15 and 2.24 Å; nearest metal In at 3.20 Å", "from_the_defect_Å": 2.44, "in_the_perfect_film": "O at 2.09, 2.12, 2.18, 2.20, 2.24 and 2.34 Å; nearest metal Zn at 3.16 Å", "moved_from_there_Å": 0.24, "in_the_perfect_film_in_r²SCAN": {"C_Q_MHz": -146, "η": 0.29}, "C_Q_MHz": {"r²SCAN": 360, "LAK": 355, "HSE06": 380}, "η": {"r²SCAN": 0.73, "LAK": 0.74, "HSE06": 0.73}}], "other_atoms_within_4_Å": {"columns": "the atom (and its neighbours), its distance from the defect in Å, C_Q in MHz in the perfect film in r²SCAN, the same here in r²SCAN, LAK and HSE06, and η here in r²SCAN", "rows": ["Zn 67 (4 O) 2.29 13.7 38.7 39.5 38.9 0.18", "In 38 (4 O, was 5 O) 2.41 122 163 162 174 0.44", "O 148 (In2Zn2) 2.67 1.14 1.39 1.42 -1.43 0.94", "O 119 (In3Zn, was In3) 2.70 5.16 -2.39 -2.27 -2.52 0.23", "Zn 71 (4 O) 2.72 -20.2 31.1 31.6 -32.1 0.97", "O 98 (In2Zn) 2.79 5.16 4.79 4.38 5.11 0.45", "O 162 (In3) 2.92 3.97 -4.68 -4.38 -4.94 0.95", "O 102 (In2Zn2) 3.25 1.76 1.34 1.25 1.48 0.71", "O 157 (In3Zn) 3.34 -1.77 -1.82 -1.67 -1.89 0.36", "O 75 (In2Zn2) 3.35 2.25 -2.18 -2.05 -2.32 0.33", "O 96 (In3) 3.38 5.10 5.33 4.92 5.68 0.49", "O 131 (In3Zn) 3.66 2.31 1.38 1.36 1.47 0.88", "O 171 (In3Zn) 3.70 -2.88 -3.06 -2.89 -3.25 0.90", "In 6 (6 O) 3.83 175 184 182 194 0.78", "In 3 (6 O) 3.84 -105 180 180 188 0.60", "Zn 60 (3 O, was 4 O) 3.85 23.6 56.1 57.2 56.5 0.07", "O 123 (In3) 3.88 2.93 3.17 2.92 3.36 0.54", "O 86 (In4) 3.94 2.62 2.51 2.36 2.63 0.66"]}, "run_times": ["r²SCAN ground state, with core levels and field gradients, in VASP, 2 runs (173 to 174 atoms): 475 to 589 s each on 16 vCPUs (AMD EPYC).", "LAK ground state, with core levels and field gradients, in VASP (173 atoms): 663 s on 16 vCPUs (AMD EPYC).", "HSE06 ground state, with core levels and field gradients, in VASP (173 atoms): 2,459 s on 16 vCPUs (AMD EPYC)."]}